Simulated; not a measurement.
{"formula": "ScNbPt6", "space_group": "P4/mmm", "property": "orbital make-up of the electronic states", "method": {"name": "r²SCAN, with Löwdin's projections of the states", "program": "our DFT code", "known_error": "In our tests on 61 crystals, our DFT code and VASP agreed within 0.05 eV on a centre and 1 point on a share nine times in ten, but another choice of orbitals often changes a share by 10 to 60% of itself, and typically moves a centre by 0.1 eV, or by 0.3 for an early metal's d and 0.7 for a metal's p."}, "notes": ["Our DFT code projects the states on free atoms' orbitals, made orthogonal by Löwdin's method, and our own script averages over energy, so counts and shares are approximate.", "A shell's centre is the mean energy of the middle 80% of its filled states, over all its element's atoms, and its marks are the means around their 10% and 90% points. Its count includes its share of the bonds, so a formally empty shell has one too.", "Energies are from the Fermi level, and states are counted down to −12 eV, or −17 for Sc 3d and Nb 4d. A shell may have gaps between its marks, so its centre is a mean and needn't be a level. Weight in a distant band can pull a mark far out, and the centre too.", "Densities of states are of both spins, and are converged to about 5%, except beside narrow peaks and in dips. Those at the Fermi level are averaged over about 0.1 eV, so beside a steep edge they take in its tail.", "The rest of the states lies in shells that aren't named, such as most elements' outer s, or in no orbital, as between the atoms. Most metals' empty p shells aren't projected on, so their neighbours' counts and shares take in part of that weight.", "The d shell of Sc is wide enough to take in part of the neighbours' states, so its weight in the filled states and at the Fermi level can be too high.", "These states are calculated without spin–orbit coupling, which would split Pt 5d."], "values": {"filled_shells": {"Sc 3d": {"electrons_per_atom": 1.8, "centre_eV": -3.72, "lower_mark_eV": -6.4, "upper_mark_eV": -1.4}, "Nb 4d": {"electrons_per_atom": 4.0, "centre_eV": -4.33, "lower_mark_eV": -7.0, "upper_mark_eV": -1.4}, "Pt 5d": {"electrons_per_atom": 8.9, "centre_eV": -4.07, "lower_mark_eV": -6.4, "upper_mark_eV": -1.6}}, "states_at_the_fermi_level_per_eV_per_atom": 0.16, "mean_states_per_eV_per_atom_in_ranges_from_the_fermi_level": {"−1.5 to 0 eV": 0.46, "−0.3 to 0 eV": 0.16, "0 to 0.3 eV": 0.31, "0 to 1.5 eV": 0.91}, "shares_at_the_fermi_level_percent": {"Nb 4d": 50, "Pt 5d": 36, "Sc 3d": 2, "the rest": 11}, "states_at_the_fermi_level_per_eV_per_atom_of_its_element": {"Sc 3d": 0.03, "Nb 4d": 0.65, "Pt 5d": 0.079}}, "structure": {"cell": {"a": 3.974, "c": 7.97}, "sites": [["Sc", "1a", 0, 0, 0], ["Nb", "1b", 0, 0, 0.5], ["Pt", "1c", 0.5, 0.5, 0], ["Pt", "1d", 0.5, 0.5, 0.5], ["Pt", "4i", 0, 0.5, 0.2563]], "relaxed_in": "r²SCAN", "starting_structure": "a calculated one from the Alexandria database"}, "ground_state": {"method": "r²SCAN", "program": "our DFT code", "energy_above_hull_meV_per_atom": 1, "magnetic_order": "none"}, "notes_on_the_results": {"notes": ["Within 1.5 eV of the Fermi level the density of states, per eV and atom and averaged over about 0.1 eV, is highest (1.35) at +0.65 eV. Within 1.5 eV of the Fermi level it is lowest (0.13) at −0.10 eV."]}, "run_times": {"this_property": ["Our DFT code, r²SCAN single point with density of states (8 atoms, 405 k-points, 2,601-point k-mesh for the density of states): 18 s on 16 vCPUs (AMD EPYC)."]}}